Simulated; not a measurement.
{"formula": "C5H8LiNO4", "space_group": "P2_12_12_1", "property": "effective masses", "method": {"name": "r²SCAN+rVV10 without spin–orbit coupling or phonons, as the bare bands' conductivity masses, averaged over each edge's carriers at 300 K", "program": "The DFT code and BoltzTraP2 26.3.1"}, "notes": ["A carrier's mass is the harmonic mean over directions.", "The distance to the next band is the least at one k-point, among the states within 0.1 eV of the edge.", "Coordinates of k are in the reciprocal axes of the conventional cell.", "The remaining notes are on the crystal's structure and ground state.", "Another structure of this formula may hold other molecules, as an isomer does, and then isn't a form of the same compound.", "The gap in r²SCAN+rVV10 is typically 20 to 30% too narrow, by our tests."], "caution": "Some of these results are doubtful; see the notes after them.", "values": {"electron_mass_mₑ": 6.2, "electron_masses_by_direction_mₑ": {"along a": 4.1, "along b": 6.8, "along c": 11}, "electron_density_of_states_mass_mₑ": 9.5, "effective_density_of_conduction_states_at_300_K_per_cm3": 7.4e+20, "conduction_bottom_at": "near k = (0.35, 0, 0)", "distance_to_the_next_conduction_band_eV": 0.0, "hole_mass_mₑ": 4.9, "hole_masses_by_direction_mₑ": {"along b": 2.0, "along a": 13, "along c": 27}, "hole_density_of_states_mass_mₑ": 5.1, "effective_density_of_valence_states_at_300_K_per_cm3": 2.9e+20, "valence_top_at": "Γ", "distance_to_the_next_valence_band_eV": 0.0}, "structure": {"cell": {"a": 5.19, "b": 7.972, "c": 15.326}, "sites": [["Li", "4a", 0.046, 0.2068, 0.1564], ["C", "4a", 0.0679, 0.933, 0.9456], ["C", "4a", 0.068, 0.7539, 0.9092], ["C", "4a", 0.0821, 0.2666, 0.6775], ["C", "4a", 0.1556, 0.5157, 0.5998], ["C", "4a", 0.233, 0.8778, 0.1978], ["O", "4a", 0.0385, 0.8446, 0.2435], ["O", "4a", 0.2126, 0.9785, 0.6692], ["O", "4a", 0.2377, 0.3539, 0.8985], ["O", "4a", 0.2379, 0.3504, 0.0782], ["N", "4a", 0.2213, 0.4242, 0.669], ["H", "4a", 0.0518, 0.7738, 0.7672], ["H", "4a", 0.0321, 0.1686, 0.5466], ["H", "4a", 0.0496, 0.9428, 1.0162], ["H", "4a", 0.0748, 0.4017, 0.8782], ["H", "4a", 0.1473, 0.53, 0.2127], ["H", "4a", 0.2402, 1.004, 0.9267], ["H", "4a", 0.2599, 0.7036, 0.8979], ["H", "4a", 0.2221, 0.3395, 0.9615]], "relaxed_in": "r²SCAN+rVV10", "starting_structure": "a measured one from the Crystallography Open Database"}, "ground_state": {"method": "r²SCAN+rVV10", "program": "dft", "energy_above_hull_meV_per_atom": 94, "magnetic_order": "none"}, "notes_on_the_results": {"notes": ["The remaining notes are on the crystal's structure and ground state.", "Its volume ends 6% smaller than in the measured structure from which it began. The calculation leaves out thermal and zero-point expansion.", "Another structure of this formula, a measured one (COD 7204677) in space group P1, lies 9 meV per atom below the crystal."], "on_the_method": {"known_error": "We have no test on bands as narrow as its electrons' and holes', whose masses depend strongly on the functional, and whose real carriers often hop as small polarons."}}, "run_times": {"this_property": ["r²SCAN+rVV10 single point with band energies, 6 runs (76 atoms, 16 k-points): from 13 s (bands at 1 k-point) to 2.5 min (bands at 320 k-points) on 16 vCPUs (AMD EPYC), summing to 9.2 min.", "BoltzTraP2, band interpolation and Boltzmann transport (76 atoms, 12 bands, 311 irreducible k-points): 3 s on 4 vCPUs (Intel Xeon).", "Together these used 2.5 vCPU-hours."]}}